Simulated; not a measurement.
{"formula": "Y2AgAuS4", "space_group": "P-6m2", "property": "band gap", "method": {"name": "HSE06, without phonons or spin–orbit coupling, but for the values that name the coupling", "program": "dft", "known_error": "In our tests on 80 compounds of Cu or Ag, HSE06 missed the measured gap by 0.35 eV on average, and was usually too narrow."}, "notes": ["The change that spin–orbit coupling makes to the gap is from HSE06 made self-consistent with it."], "values": {"band_gap_eV": 2.81, "gap_type": "indirect", "valence_top_at": "Γ", "conduction_bottom_at": "M", "least_direct_gap_eV": 3.07, "least_direct_gap_at": "Γ", "band_gap_with_spin_orbit_eV": 2.68, "least_direct_gap_with_spin_orbit_eV": 2.96}, "structure": {"cell": {"a": 4.046, "c": 14.884}, "sites": [["Ag", "1a", 0, 0, 0], ["Y", "2h", "1/3", "2/3", 0.2523], ["Au", "1f", "2/3", "1/3", 0.5], ["S", "2g", 0, 0, 0.157], ["S", "2i", "2/3", "1/3", 0.3469]], "relaxed_in": "r²SCAN+rVV10", "starting_structure": "a calculated one from the Open Quantum Materials Database"}, "ground_state": {"method": "r²SCAN+rVV10", "program": "dft", "energy_above_hull_meV_per_atom": 85, "band_gap_eV": 2.11, "band_gap_with_spin_orbit_eV": 1.97, "magnetic_order": "none"}, "run_times": {"this_property": ["HSE06 single point with band energies (8 atoms, 72 k-points, bands at 1 k-point): 24 s on 16 vCPUs (AMD EPYC).", "HSE06 single point (8 atoms, 32 k-points): 10 s on 16 vCPUs (AMD EPYC).", "HSE06+SOC single point (8 atoms, 32 k-points): 46 s on 16 vCPUs (AMD EPYC).", "Together these used 21 vCPU-minutes."]}}